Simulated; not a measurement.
{"formula": "Na2Pb3UTe6", "space_group": "C2/m", "property": "band gap", "method": {"name": "HSE06, without phonons or spin–orbit coupling", "program": "dft", "known_error": "We have no test on such magnets, and in our tests on four magnetic dioxides of actinides HSE06 missed the measured gap by 0.3 eV on average."}, "notes": ["Whether the gap is direct is judged in the zone of the magnetic cell, which is twice as large as the crystal's primitive cell and folds its bands.", "Spin–orbit coupling, which is left out, splits a partly filled f shell, and may change this gap markedly.", "The remaining notes are on the crystal's structure and ground state.", "A partly filled 5f shell has several states in r²SCAN, and a calculation can end in one that is up to 0.1 eV per atom above the lowest, with another gap and another ranking of the magnetic orders.", "The ground state's moments on uranium are the spins alone, without the orbital moments that spin–orbit coupling brings. The real moments on uranium, and their order, may be quite different, or they may vanish.", "r²SCAN+rVV10 can choose the wrong magnetic order, or give one to a crystal that really has none."], "caution": "The crystal's structure or ground state is in some doubt; see the notes after the results.", "structure": {"cell": {"a": 7.847, "b": 13.521, "c": 7.936, "beta": 109.09}, "sites": [["Na", "4g", 0, 0.1672, 0], ["Pb", "2c", 0, 0, 0.5], ["Pb", "4h", 0, 0.3364, 0.5], ["U", "2b", 0, 0.5, 0], ["Te", "4i", 0.261, 0, 0.2479], ["Te", "8j", 0.2388, 0.3409, 0.2373]], "relaxed_in": "r²SCAN+rVV10", "starting_structure": "a calculated one from the Alexandria database"}, "values": {"band_gap_eV": 1.35, "gap_type": "indirect", "least_direct_gap_eV": 1.52, "band_gap_with_spin_orbit_eV": null}, "ground_state": {"method": "r²SCAN+rVV10", "program": "dft", "energy_above_hull_meV_per_atom": 13, "band_gap_eV": 0.58, "band_gap_with_spin_orbit_eV": 0.52, "magnetic_order": "antiferromagnetic"}, "notes_on_the_results": {"notes": ["HSE06 with spin–orbit coupling isn't set up here for magnets. The change that the coupling makes in r²SCAN+rVV10 would leave a gap of 1.29 eV, but what it does to this partly filled shell there needn't hold in HSE06.", "The remaining notes are on the crystal's structure and ground state.", "The spins lie 7.8 Å or more apart and hardly couple, so they would be paramagnetic at all but the lowest temperatures.", "The ground state's band edges weren't searched for again with spin–orbit coupling, so its gap with that may be too wide."]}, "run_times": {"this_property": ["HSE06 single point with band energies, 2 runs (24 atoms, 12 k-points, bands at 4 k-points, spin-polarised): 38 to 43 min each on 32 vCPUs (Intel Xeon).", "PBEsol+U single point, 2 runs (24 atoms, 4 k-points, spin-polarised): 32 s to 4.8 min each on 4 vCPUs (Intel Xeon).", "PBEsol+U search for the lowest filling of the orbitals (24 atoms, 4 k-points, spin-polarised, light settings): 8.9 min on 4 vCPUs (Intel Xeon).", "Together these used 44 vCPU-hours."]}}